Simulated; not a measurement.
{"title": "A matched pair for the selective deposition of Mo: MoCl₅, with nPrCOOH as the inhibitor, on Mo(110) and on Si₃N₄", "precursor": "MoCl₅ [molybdenum pentachloride]", "inhibitor": "nPrCOOH [butanoic acid]", "co-reactant": "H₂ [hydrogen]", "series": ["Selective deposition: MoCl₅ [molybdenum pentachloride], after each inhibitor, on two surfaces. The first is bare Mo(110), and the second is amorphous Si₃N₄ with 4.3 NH₂ and 4.3 NH per nm²"], "method": "Plane-wave PAW DFT, on periodic slabs. Learned potentials quenched any glass and proposed the poses and paths, and r²SCAN+rVV10 refined the lowest, so it gives the structures, bond lengths and charges. The other functionals' energies are single points on those structures, with hybrids only where the slab has a gap. A lower pose or path may exist, and only a few sorts of first reaction were searched. On a layer those were up to three sorts at what is left of the surface, and one attack on the inhibitor.", "known_errors": "Such calculations failed our test of whether they predict a measured selectivity. A kinetic rule, which we fixed beforehand, turned their energies into a call of growth on one surface, on the other, or with no selectivity. It was right for 22 of 50 published cases (44%), where always saying “no selectivity” is right for 25. Of the 25 selective cases it got 6 and had 3 backwards, and it called 9 of the other 25 selective. Where all the functionals agreed it was right for 19 of 38. On 24 further cases it got 11, as does that same guess. This tests the slabs, the energies and that rule together, and says nothing of any one energy's accuracy. The simpler comparisons of rates that are given here weren't tested themselves, and neither they nor the methods' agreement should be read as a forecast of whether or where a film grows. Each surface is one small, ideal patch, which is taken to stay as it is. A rate is that of the most reactive site that was found, however scarce, so a face with few such sites can seem as reactive as one with many. Steps, grain boundaries, dirt, later reactions, the precursor's decomposition in the gas and the growth of nuclei are left out, so a ratio of first steps' rates isn't a film's selectivity. This method's transition states missed our check against measurements: r²SCAN+rVV10 put 18 of 19, mostly of small molecules on silicon and metals, lower against the gas than experiments do, and was off by 0.38 eV on average (76% of their mean size, or 3.7 decades in a rate at 250 °C), and rev-vdW-DF2 by 0.30 eV (59%). A second check judged r²SCAN+rVV10's mean errors by pass marks that we fixed beforehand. Its measurements are mostly of small molecules, and its desorptions mostly of weakly bound ones, near 200 K. The 55 free-energy barriers to desorption from metals were 22% off, mostly too high, which passes, but is no better than guessing one value for all (rev-vdW-DF2 was 30% off, mostly too low, and misses). Without Au and Ag r²SCAN+rVV10's error is 32%, which would miss. The 31 on bare oxides and graphite were 18% off, which passes (rev-vdW-DF2 was 29% off, and misses). The 20 prefactors of desorption were 1.5 decades off, mostly too high, which only just passes, but is no better than guessing one value for all. The 16 free-energy barriers to a first reaction on metals were 26% off, mostly too low, which misses (rev-vdW-DF2 was 26% off, mostly too low, and misses). The 14 free-energy barriers to a layer's decomposition on metals were 51% off, mostly too high, which misses, and is no better than guessing one value for all (rev-vdW-DF2 was 50% off, and misses). The worst was four times too high, in a perfect layer that left its fragments no free site, and 3 more layers gave no value. The 10 chances that a precursor reacts at a collision were 4.2 decades off, too high in 8, which misses, and is no better than guessing one value for all (rev-vdW-DF2 was 4.0 decades off, too high in 8, and misses). About half of those references are our estimates from the dose that saturates a face, whereas the calculation is for its best site. The 12 chances that H₂ or CH₄ reacts at a collision with a metal were 1.6 decades off, too high in 12, which passes (rev-vdW-DF2 was 1.0 decades off, too high in 10, and passes). The 43 full layers' densities were 27% off, which misses. On metals the outcome was right for 42 of 43 molecules that react on heating, and 18 of 27 that leave whole, which misses. Another 5 of its slowest cases hadn't ended. No rate was checked for a precursor of Mo, Ru or Hf, on a native oxide, or for any precursor on a layer. The Si₃N₄ slab isn't in its lowest form. The values here count from the slab as it was prepared, unless they say otherwise.", "definitions": "Energies are electronic ones, in eV, with no zero-point term. A binding energy, a top and a reaction energy count from the surface and the molecule apart, and are negative where they lie lower. A reaction's top is its highest saddle, or what stands in for one, and its products may lie higher still. Its barrier is that top above the whole molecule's bound state, as it's given. No barrier was searched between that state and the gas or a path's start, so the desorption barrier is taken as the binding's size. A reaction's values are those of the site where its path was followed, and its product may lie lower at another. A table of the fastest reaction's rates takes each method's own fastest at each temperature. But on a layer each reaction's way in from the gas was followed too, and gives the top where it's the harder step. A layer's loss counts from the intact layer, with any co-reactant apart. It's that of one of the better-held molecules, so a weaker one may go sooner, and the last ones later. A method that has no value for it is given r²SCAN+rVV10's in the fates. Those and the uptakes are a freshly dosed layer's, before any co-reactant. A star marks what is bound to the surface, and ·H a molecule or ligand that has taken up a hydrogen.", "rates": {"about": "Rates are by transition-state theory, from each named method's energies on r²SCAN+rVV10's structures, with a value for each temperature. The spread is the range of the methods' logarithms. rev-vdW-DF2 and optB88-vdW are close kin, so their agreement shows little. Gases are ideal, with their translation, rigid rotation, symmetry number and spin. Calculated vibrations are r²SCAN+rVV10's harmonic ones, of the whole molecule and of the surface's light atoms that it engages. A small imaginary one counts as real, and any under 50 cm⁻¹ is raised to that. Vibrations from the clean face are r²SCAN+rVV10's harmonic ones for the same sort of state without the inhibitor, so they leave out any entropy that crowding takes. Estimated vibrations come from a rule of ours, which turns a gas's rigid motions into soft vibrations and is fitted to calculated ones, so their prefactors are only typical ones. On 919 calculated states, most of them outside that fit, it misses the free energy's thermal part by 12% on average (about 13-fold in a rate at 280 °C), and by far more with bulky ligands, so it's shifted to match a like calculated state where there is one. Every site is taken to cover 0.2 nm², to match the calculated one, to ignore its neighbours and to trap each molecule that strikes it while it's empty. Desorption follows from that by detailed balance. “At once” marks a constant over kT/h, about 10¹³ s⁻¹, where this theory fails and no spread is given. A reaction's rate is how fast an unreacted site is converted for good, if that were its only reaction. A product can fall back until its by-product leaves, or until a further step uses it up, which is assumed to take a second. Only the time that a site spends unreacted is counted, so a rate can exceed that step's. A reaction with no barrier, whose product lies below the bound molecule, is taken straight from the gas, with no wait as that molecule, so its rate is an upper limit. A layer's group that leaves as a molecule counts as lost only once it's in the gas. An H atom that splits off an arriving molecule on a metal is assumed not to return. The rate includes the wait for a molecule, so it can't exceed the collisions, and methods that all reach that limit may still differ on the barrier. Tunnelling, other conformers and a weakly bound molecule's free gliding are left out, so the spread isn't the whole error. These are single steps on an ideal face, and not rates of growth.", "celsius": [250, 400, 550], "pressures_Pa": {"inhibitor": 100, "co-reactant": 100}}, "surfaces": {"Mo(110)": {"is": "bare Mo(110)", "work_function_eV": {"r²SCAN+rVV10": 4.74}}, "Si₃N₄": {"is": "amorphous Si₃N₄ with 4.3 NH₂ and 4.3 NH per nm²", "note": "This is one patch of 1.2 nm² of one glass, whose sites differ from each other and from other patches'. Its top has tetrahedra that share an edge, which may be unusually reactive.", "slab's_band_edges_from_the_vacuum_eV": {"r²SCAN+rVV10": {"highest_filled": -4.53, "lowest_empty": -0.76}, "HSE06-D3(BJ)": {"highest_filled": -5.15, "lowest_empty": -0.75}}}}, "precursor_on_the_clean_surfaces": {"Mo(110)": {"cell": "1.12 nm², 64 atoms before the gas, 3×3 k-points and 510 eV", "doubts": ["Some of these results are doubtful; see the notes after them."], "whole_molecule": {"held_by": "4 bonds between its Mo and the face's Mo and 8 bonds between its Cl and the face's Mo", "shortest_distances_Å": {"its Mo to the face's Mo": 2.58, "its Cl to the face's Mo": 2.41}, "its_most_stretched_bond": "Mo–Cl, by 16%", "bader_charge_of_the_bound_molecule_e": -1.8, "binding_energy_eV": {"r²SCAN+rVV10": -6.78, "rev-vdW-DF2": -6.31, "optB88-vdW": -6.23, "spread": "0.55 eV (8%)"}, "vibrations": "calculated", "desorption": {"log10_prefactor_per_second_at_400_C": 17.4, "log10_rate_constant_per_second": {"r²SCAN+rVV10": [-46.6, -32.3, -23.3], "rev-vdW-DF2": [-42.0, -28.8, -20.4], "optB88-vdW": [-41.3, -28.2, -19.9], "spread": [5.3, 4.1, 3.4]}}}, "fastest_reaction_by_r²SCAN+rVV10_at_400_C": {"equation": "MoCl₅ → MoCl₄* + Cl*", "doubts": ["Some of these results are doubtful; see the notes after them."], "sort": "scission of its Mo–Cl bond", "bader_charge_of_the_gas's_atoms_at_its_end_e": -2.19, "reaction_energy_eV": {"r²SCAN+rVV10": -7.56, "rev-vdW-DF2": -6.98, "optB88-vdW": -6.85, "spread": "0.71 eV (9%)"}, "vibrations": "calculated", "notes_on_the_results": {"doubts": ["No barrier was found on the path to its product, so its rate is an upper limit."]}}, "notes_on_the_results": {"doubts": ["The search for poses also met a reacted state (MoCl₅ → MoCl₃* + Cl* + Cl*) at about -7.7 eV in r²SCAN+rVV10, below the bound molecule and every product on the surface that is given. No path to it is given, so the molecule may be held more firmly than these values and rates suggest."]}}, "Si₃N₄": {"doubts": ["Some of these results are doubtful; see the notes after them."], "whole_molecule": {"held_by": "1 bond between its Mo and the face's N and 2 hydrogen bonds between its Cl and the face's H", "shortest_distances_Å": {"its Mo to the face's N": 1.88, "its Cl to the face's H": 2.08}, "its_most_stretched_bond": "Mo–Cl, by 10%", "bader_charge_of_the_bound_molecule_e": -0.68, "binding_energy_eV": {"r²SCAN+rVV10": -2.49, "rev-vdW-DF2": -2.27, "optB88-vdW": -2.47, "HSE06-D3(BJ)": -2.83, "spread": "0.56 eV (22%)"}, "vibrations": "calculated", "desorption": {"log10_prefactor_per_second_at_400_C": 18.3, "log10_rate_constant_per_second": {"r²SCAN+rVV10": [-4.3, 0.8, 3.9], "rev-vdW-DF2": [-2.2, 2.4, 5.2], "optB88-vdW": [-4.1, 0.9, 4.1], "HSE06-D3(BJ)": [-7.5, -1.8, 1.9], "spread": [5.3, 4.2, 3.3]}}}, "fastest_reaction_by_r²SCAN+rVV10_at_400_C": {"equation": "N–H* + MoCl₅ → N–MoCl₄* + HCl", "sort": "exchange of its Cl with the face's N–H", "lengths_at_its_top_Å": {"N–H, parting": 3.25, "Mo–Cl, parting": 3.53, "Mo–N, forming": 1.92}, "vibrations": "calculated", "log10_prefactor_per_second_at_400_C": 12.4, "notes_on_the_results": {"doubts": ["At its path's end the HCl has given its proton to another atom, so its desorption energy includes its forming again."]}}, "other_reactions": [{"equation": "MoCl₅ → MoCl₅*, with new covalent bonds", "r²SCAN+rVV10": {"reaction_energy_eV": -1.59}, "notes_on_the_results": {"doubts": ["At 400 °C its product mostly falls back."]}}], "notes_on_the_results": {"doubts": ["One of the face's protons moved to, or well towards, another atom under the bound molecule. The binding includes that, and no barrier to it was searched for."]}}}, "inhibitor_on_the_clean_surfaces": {"Mo(110)": {"cell": "1.12 nm², 64 atoms before the gas, 3×3 k-points and 540 eV", "whole_molecule": {"held_by": "1 bond between its C and the face's Mo and 4 bonds between its O and the face's Mo", "shortest_distances_Å": {"its C to the face's Mo": 2.16, "its O to the face's Mo": 2.14}, "its_most_stretched_bond": "C–O, by 20%", "bader_charge_of_the_bound_molecule_e": -1.04, "binding_energy_eV": {"r²SCAN+rVV10": -2.06, "rev-vdW-DF2": -1.79, "optB88-vdW": -1.84, "spread": "0.27 eV (13%)"}, "vibrations": "calculated", "desorption": {"log10_prefactor_per_second_at_400_C": 18.1, "log10_rate_constant_per_second": {"r²SCAN+rVV10": [-1.1, 5.9], "rev-vdW-DF2": [5.2, 7.6], "optB88-vdW": [1.0, 4.8, 7.2]}}}, "fastest_reaction_by_r²SCAN+rVV10_at_400_C": {"equation": "nPrCOOH → C₄H₇O* + O* + H*, in which further bonds part too", "sort": "scission of its O–H bond", "lengths_at_its_top_Å": {"O–H, parting": 1.24}, "bader_charge_of_the_gas's_atoms_at_its_end_e": -2.72, "vibrations": "calculated", "log10_prefactor_per_second_at_400_C": 12.6, "notes_on_the_results": {"doubts": ["Bonds other than its own changed too, and the energies include that."]}}, "other_reactions": [{"equation": "nPrCOOH → C₄H₇O₂* + H*, by C–H scission", "doubts": ["Some of these results are doubtful; see the notes after them."], "notes_on_the_results": {"doubts": ["Its reaction energy is that of a lower form of the product, to which no way was calculated."]}}]}, "Si₃N₄": {"whole_molecule": {"held_by": "1 hydrogen bond between its H and the face's N and 2 hydrogen bonds between its O and the face's H", "shortest_distances_Å": {"its H to the face's N": 1.56, "its O to the face's H": 1.89}, "its_most_stretched_bond": "O–H, by 8%", "bader_charge_of_the_bound_molecule_e": -0.11, "binding_energy_eV": {"r²SCAN+rVV10": -1.13, "rev-vdW-DF2": -1.03, "optB88-vdW": -1.18, "HSE06-D3(BJ)": -1.19, "ωB97M-V": -1.08, "spread": "0.16 eV (14%)"}, "vibrations": "calculated", "desorption": {"log10_prefactor_per_second_at_400_C": 18.0, "log10_rate_constant_per_second": {"r²SCAN+rVV10": [8.0, 10.2, 11.6], "rev-vdW-DF2": [9.0, 11.0, 12.2], "optB88-vdW": [7.5, 9.8, 11.3], "HSE06-D3(BJ)": [7.4, 9.8, 11.2], "ωB97M-V": [8.5, 10.6, 11.9], "spread": [1.2, 1.0]}}}, "fastest_reaction_by_r²SCAN+rVV10_at_400_C": {"equation": "NH₂* + nPrCOOH → C₄H₇O₂* + NH₃", "sort": "condensation of its O–H with the face's N–H group", "lengths_at_its_top_Å": {"O–H, parting": 2.08, "H–N, forming": 1.02, "Si–O, forming": 1.74}, "desorption_barrier_of_the_by_product_eV": {"r²SCAN+rVV10": 0.24, "rev-vdW-DF2": 0.18, "optB88-vdW": 0.22, "HSE06-D3(BJ)": 0.23, "ωB97M-V": 0.24, "spread": "0.06 eV (25%)"}, "vibrations": "calculated", "log10_prefactor_per_second_at_400_C": 13.1}, "other_reactions": [{"equation": "nPrCOOH → C₄H₇O₂* + H*, by O–H scission, opening one of the face's Si–N bonds", "notes_on_the_results": {"doubts": ["At 400 °C its product mostly falls back."]}}]}}, "inhibitor_layers": {"Mo(110)": {"form": "a layer of C₄H₇O and O from nPrCOOH, held by C–Mo and O–Mo bonds (nPrCOOH → C₄H₇O* + O* + ½ H₂)", "doubts": ["Some of these results are doubtful; see the notes after them."], "molecules_in_the_cell": 6, "molecules_per_nm2": 3.9, "height_Å": 5.7, "bonds_to_the_face_of_its_largest_fragment": {"C–Mo": {"for_each_molecule": 3.0, "mean_Å": 2.28}, "O–Mo": {"for_each_molecule": 2.2, "mean_Å": 2.17}}, "share_of_the_face_hidden_from_above": 0.97, "widest_opening_from_above_Å": 0.7, "widest_opening_with_one_missing_Å": 2.4, "energy_of_adding_the_first_eV": {"r²SCAN+rVV10": -4.09, "rev-vdW-DF2": -3.81, "optB88-vdW": -3.86, "spread": "0.28 eV (7%)"}, "loss_by_heat": {"equation": "C₄H₇O* → C₃H₇* + CO*", "doubts": ["An acid's layer on a metal may also decompose by C–O or C–H scission, which wasn't searched, and so may go far sooner than this.", "Some of these results are doubtful; see the notes after them."], "reaction_energy_eV": {"r²SCAN+rVV10": 1.34, "rev-vdW-DF2": 1.34, "optB88-vdW": 1.33, "spread": "0.01 eV (1%)"}, "vibrations": "calculated and estimated", "log10_rate_of_crossing_its_top_per_molecule_per_second": {"r²SCAN+rVV10": [-0.2, 2.8, 4.7], "rev-vdW-DF2": [-0.1, 2.8, 4.7], "optB88-vdW": [0.0, 3.0, 4.9], "spread": [0.2, 0.2, 0.2]}, "notes_on_the_results": {"doubts": ["By r²SCAN+rVV10 at 400 °C its product mostly falls back, so its rate of crossing is an upper limit on its decomposing by this path.", "In C₄H₇O* → C₃H₇* + CO* nothing was followed to the gas. Its products lie where the path ended, which may be far above their lowest places. So the molecule may decompose nearly as fast as it crosses that top."]}}, "loss_by_H₂": {"equation": "C₄H₇O* + H₂ → C₄H₈O + H* (one of its paths)", "doubts": ["Some of these results are doubtful; see the notes after them."], "reaction_energy_with_the_by_product_in_the_gas_eV": {"r²SCAN+rVV10": 0.97, "rev-vdW-DF2": 0.9, "optB88-vdW": 1.03, "spread": "0.13 eV (13%)"}, "vibrations": "calculated", "log10_rate_per_molecule_per_second": {"r²SCAN+rVV10": [-0.6, 0.9], "rev-vdW-DF2": [-0.6, 0.6, 1.3], "optB88-vdW": [-1.2, 0.4, 1.2]}, "notes_on_the_results": {"doubts": ["One of its bonds parts where no saddle was located, so its saddle is that of another stage.", "The layer is crowded, in that its weakest molecule gains 1.3 eV less than a lone one in r²SCAN+rVV10. Any one molecule's loss can relieve that, so a fast loss may only thin the layer."]}}, "notes_on_the_results": {"doubts": ["A lone molecule's first product reacted further as DFT relaxed it, and the layer is of what it became. In a crowded layer that might not happen."]}}, "Si₃N₄": {"form": "a layer of C₄H₇O₂ from nPrCOOH, held by O–Si bonds, in place of some of the face's NH₂ (nPrCOOH + NH₂* → C₄H₇O₂* + NH₃)", "molecules_in_the_cell": 5, "molecules_per_nm2": 4.3, "height_Å": 4.5, "bonds_to_the_face": {"O–Si": {"for_each_molecule": 1.0, "mean_Å": 1.67}}, "hydrogen_bonds": {"the face's N–H to its O": {"for_each_molecule": 0.6, "mean_Å": 2.08}}, "share_of_the_face_hidden_from_above": 0.94, "widest_opening_from_above_Å": 1.7, "widest_opening_with_one_missing_Å": 3.1, "face's_protons_left_in_the_cell": {"N–H": 5}, "energy_of_adding_the_first_eV": {"r²SCAN+rVV10": -0.9, "rev-vdW-DF2": -0.82, "optB88-vdW": -0.98, "HSE06-D3(BJ)": -0.88, "ωB97M-V": -0.96, "spread": "0.16 eV (18%)"}, "loss_by_heat": {"equation": "C₄H₇O₂* + H* → C₃H₈ + CO₂*", "doubts": ["Some of these results are doubtful; see the notes after them."], "reaction_energy_with_the_by_product_in_the_gas_eV": {"r²SCAN+rVV10": 0.63, "rev-vdW-DF2": 0.49, "optB88-vdW": 0.7, "HSE06-D3(BJ)": 0.58, "ωB97M-V": 0.76, "spread": "0.27 eV (43%)"}, "vibrations": "calculated", "log10_rate_per_molecule_per_second": {"r²SCAN+rVV10": [-20.3, -12.8, -8.0], "rev-vdW-DF2": [-18.4, -11.4, -6.9], "optB88-vdW": [-19.3, -12.0, -7.4], "HSE06-D3(BJ)": [-21.8, -14.0, -9.0], "ωB97M-V": [-24.2, -15.8, -10.5], "spread": [5.8, 4.4, 3.6]}, "notes_on_the_results": {"doubts": ["The layer is crowded, in that its weakest molecule gains 0.3 eV less than a lone one in r²SCAN+rVV10. Any one molecule's loss can relieve that, so a fast loss may only thin the layer."]}}, "loss_by_H₂": {"equation": "C₄H₇O₂* + H₂ → nPrCOOH + H*", "doubts": ["Some of these results are doubtful; see the notes after them."], "reaction_energy_with_the_by_product_in_the_gas_eV": {"r²SCAN+rVV10": 1.23, "rev-vdW-DF2": 1.07, "optB88-vdW": 1.37, "HSE06-D3(BJ)": 1.02, "ωB97M-V": 1.34, "spread": "0.35 eV (28%)"}, "vibrations": "calculated", "log10_rate_per_molecule_per_second": {"r²SCAN+rVV10": [-14.5, -10.6, -8.1], "rev-vdW-DF2": [-13.9, -10.1, -7.7], "optB88-vdW": [-14.9, -10.9, -8.3], "HSE06-D3(BJ)": [-14.0, -10.2, -7.8], "ωB97M-V": [-17.0, -12.5, -9.6], "spread": [3.1, 2.4, 1.9]}, "notes_on_the_results": {"doubts": ["The layer is crowded, in that its weakest molecule gains 0.3 eV less than a lone one in r²SCAN+rVV10. Any one molecule's loss can relieve that, so a fast loss may only thin the layer."]}}}}, "precursor_on_a_full_layer": {"Mo(110)": {"note": "These take the layer as given, though r²SCAN+rVV10 doesn't show it to stay at 400 or 550 °C.", "cell": "1.54 nm², with 166 atoms in the slab and its layer, 2×2 k-points and a cutoff of 540 eV", "doubts": ["Some of these results are doubtful; see the notes after them."], "whole_molecule": {"held_by": "the charge that it has traded with the surface, with no bond or hydrogen bond, going by distances", "shortest_distances_Å": {"its Cl to an inhibitor's H": 2.64}, "height_of_its_Mo_above_the_undisturbed_layer's_highest_heavy_atom_Å": 1.1, "bader_charge_of_the_bound_molecule_e": -0.61, "binding_energy_eV": {"r²SCAN+rVV10": -1.31, "rev-vdW-DF2": -1.0, "optB88-vdW": -1.27, "spread": "0.31 eV (24%)"}, "vibrations": "estimated", "desorption": {"log10_prefactor_per_second_at_400_C": 16.8, "log10_rate_constant_per_second": {"r²SCAN+rVV10": [5.6, 8.2, 9.7], "rev-vdW-DF2": [8.5, 10.4, 11.6], "optB88-vdW": [5.9, 8.4, 9.9], "spread": [2.9, 2.2, 1.9]}}}, "fastest_reaction_by_r²SCAN+rVV10_at_400_C": {"equation": "[O]* + MoCl₅ → Cl* + [O]MoCl₄, where the inhibitor's group is in square brackets", "doubts": ["Some of these results are doubtful; see the notes after them."], "sort": "an attack at the O that anchors the inhibitor, with a ligand going to the face's Mo", "lengths_at_its_top_Å": {"Mo–Cl, parting": 2.86, "Mo–O, forming": 2.39}, "reaction_energy_with_the_by_product_in_the_gas_eV": {"r²SCAN+rVV10": -0.02, "rev-vdW-DF2": -0.18, "optB88-vdW": -0.15, "spread": "0.16 eV"}, "vibrations": "estimated", "log10_prefactor_per_second_at_400_C": 12.0, "notes_on_the_results": {"doubts": ["The surface without what leaves was built afresh from the undisturbed layer, which gave a lower form than the search's own. No path to that form was searched."]}}, "other_reactions": [{"doubts": ["Some of these results are doubtful; see the notes after them."], "r²SCAN+rVV10": {"reaction_energy_eV": -1.9}, "notes_on_the_results": {"doubts": ["Its top is a constrained structure, and no saddle.", "At 400 °C its product mostly falls back.", "Its top is a structure with the whole precursor held where its way in between the inhibitors was hardest in the learned potential. That top, and so the barrier, are those of getting in between the inhibitors, and not of the change in bonds.", "The search moved inhibitors by up to 1.6 Å across the face, and the energies include that. No barrier to those moves was calculated, so the layer may block more than this shows.", "Other bonds changed too, or an inhibitor was pushed up, and the energies include that."]}}], "notes_on_the_results": {"doubts": ["The bound precursor is partly or wholly an ion, with no bond to the face or the layer. Such ions repel, so this binding holds only for about one to a cell, and doesn't show that they would fill the sites. No hybrid checked that transfer of charge, which semilocal functionals tend to overstate."]}}, "Si₃N₄": {"not_searched": ["The clean face's reaction MoCl₅ → MoCl₅*, with new covalent bonds wasn't searched here."], "whole_molecule": {"held_by": "no bond or hydrogen bond, going by distances", "shortest_distances_Å": {"its Cl to an inhibitor's H": 2.8}, "height_of_its_Mo_above_the_undisturbed_layer's_highest_heavy_atom_Å": 0.8, "bader_charge_of_the_bound_molecule_e": -0.21, "binding_energy_eV": {"r²SCAN+rVV10": -0.66, "rev-vdW-DF2": -0.6, "HSE06-D3(BJ)": -0.62}, "vibrations": "estimated", "desorption": {"log10_prefactor_per_second_at_400_C": 16.5, "log10_rate_constant_per_second": {"r²SCAN+rVV10": [11.5, 12.7, "at once"], "rev-vdW-DF2": [12.1, "at once", "at once"], "optB88-vdW": [9.8, 11.3, 12.3], "HSE06-D3(BJ)": [11.9, 13.0, "at once"], "spread": [2.3, null, null]}}}}}, "precursor_on_a_layer_with_one_molecule_missing": {"Mo(110)": {"note": "These take the layer as given, though r²SCAN+rVV10 doesn't show it to stay at 400 or 550 °C.", "cell": "1.54 nm², with 153 atoms in the slab and its layer, 2×2 k-points and a cutoff of 540 eV", "not_searched": ["No further reaction was searched, since in the learned potential the precursor reacts freely with the face itself."], "whole_molecule": "No adsorbed state in which it stays whole is given.", "fastest_reaction_by_r²SCAN+rVV10_at_400_C": {"equation": "MoCl₅ → MoCl₄* + Cl*", "doubts": ["Some of these results are doubtful; see the notes after them."], "sort": "scission of its Mo–Cl bond", "lengths_at_its_top_Å": {"Mo–Cl, parting": 3.03}, "reaction_energy_eV": {"r²SCAN+rVV10": -3.71, "rev-vdW-DF2": -3.17, "optB88-vdW": -3.33, "spread": "0.54 eV (15%)"}, "vibrations": "from the clean face and estimated", "notes_on_the_results": {"doubts": ["Other bonds changed too, or an inhibitor was pushed up, and the energies include that."]}}, "other_reactions": [{"equation": "MoCl₅ → its products* (Mo–Cl parted)", "doubts": ["Some of these results are doubtful; see the notes after them."], "notes_on_the_results": {"doubts": ["No barrier was found.", "That nothing hinders its way from the gas is the learned potential's finding alone."]}}], "notes_on_the_results": {"doubts": ["No sound bound state of the whole precursor was found, but a pose reacted as DFT relaxed it."]}}, "Si₃N₄": {"not_searched": ["The clean face's reaction MoCl₅ → MoCl₅*, with new covalent bonds wasn't searched here."], "whole_molecule": {"held_by": "bonding of its Mo to an inhibitor's O and hydrogen bonding of its Cl to the face's H", "shortest_distances_Å": {"its Cl to the face's H": 2.45, "its Mo to an inhibitor's O": 2.12}, "height_of_its_Mo_above_the_undisturbed_layer's_highest_heavy_atom_Å": -0.1, "bader_charge_of_the_bound_molecule_e": -0.12, "binding_energy_eV": {"r²SCAN+rVV10": -1.01, "optB88-vdW": -1.1, "HSE06-D3(BJ)": -0.99}, "vibrations": "estimated", "desorption": {"log10_prefactor_per_second_at_400_C": 19.1, "log10_rate_constant_per_second": {"r²SCAN+rVV10": [9.8, 11.9, 13.2], "rev-vdW-DF2": [11.4, 13.1, "at once"], "optB88-vdW": [8.9, 11.2, 12.6], "HSE06-D3(BJ)": [12.0, "at once"]}}}, "other_reactions": [{"equation": "[C₄H₇O₂]* + MoCl₅ → Cl* + [C₄H₇O₂]MoCl₄, where the inhibitor's group is in square brackets", "doubts": ["Some of these results are doubtful; see the notes after them."], "r²SCAN+rVV10": {"reaction_energy_with_the_by_product_in_the_gas_eV": 0.08}, "notes_on_the_results": {"doubts": ["Its saddle wasn't followed down to the reactants and the products."]}}]}}, "comparison": {"about": "These are calculated steps on ideal slabs, and no forecast of whether or where a film grows, even where the methods agree. A rule that we built on such steps called 22 of 50 published cases of selective deposition rightly (44%), where always saying “no selectivity” gets 25. What follows comes from the same states as the rates above. The precursor's uptake is how often an empty site gains it for at least a second. Where the bound molecule stays that long, every collision is assumed to count, less any that a calculated saddle before that state turns back. Otherwise it's the collisions times the chance of its likeliest reaction that leaves its central atom there. It has a range where a product can fall back or carry that atom off, or where the whole molecule, if it ignored its neighbours, would fill most sites but leaves within a second, as the further step that uses that state up takes a second or no time. Where r²SCAN+rVV10 has a by-product leave within that second, its calculated exit is the further step, and gives no range. By our own criterion the inhibitor stays where a lone molecule takes the layer's form within 100 s at 100 Pa, and then can't return to the gas within a second. A form that loses an H to a metal, or an acidic one to a bare metallic nitride's N or a metal's adsorbed O (whose hop to the metal is assumed), stays instead unless it's over 0.2 eV uphill in free energy, with that H adsorbed or gone as H₂ at 0.1 Pa, and always where we lack the H's energy. The layer is then taken to be complete, unless heat removes one of its molecules, or takes one over the top of a scission on a metal (other than a β hydrogen's), within a second, which may only thin it, and the precursor then has no rate. Nor has it where a form that wouldn't last crosses such a top, or loses one of two fragments other than H, sooner than it returns to the gas. Otherwise, where no form stays the surface is taken to be clean, though a few molecules may still break there, and where only another form does, whose layer wasn't calculated, the precursor has no rate. A layer is full by our own cut-off on what a further molecule gains, and a missing molecule's site is as it was before the inhibitor came. Further bonds, cross-links and reactions of a molecule's leftover ligands are left out, and only a few sorts of loss were searched. A form that has given off a by-product is assumed not to return, though on a hydroxylated oxide it might, by taking a neighbouring OH's proton.", "the_inhibitor's_fate": {"Mo(110)": {"note": "These leave out a possible way of decomposing, which wasn't searched.", "r²SCAN+rVV10": ["stays as fragments", "thins or decomposes", "thins or decomposes"], "rev-vdW-DF2": ["stays as fragments", "thins or decomposes", "thins or decomposes"], "optB88-vdW": ["may decompose", "thins or decomposes", "thins or decomposes"]}, "Si₃N₄": {"r²SCAN+rVV10": ["stays", "stays", "stays"], "rev-vdW-DF2": ["stays", "stays", "stays"], "optB88-vdW": ["stays", "stays", "stays"], "HSE06-D3(BJ)": ["stays", "stays", "stays"], "ωB97M-V": ["stays", "stays", "stays"]}}, "log10_of_the_precursor's_uptake_on_Mo(110)_over_that_on_Si₃N₄": {"without the inhibitor": {"r²SCAN+rVV10": [0.0, 0.1, 0.5], "rev-vdW-DF2": [0.0, 0.5, "0.4 to 1.4"], "optB88-vdW": [0.0, 0.0]}}, "at_400_C": {"the inhibitor": "By r²SCAN+rVV10, on Mo(110) the inhibitor thins or decomposes, and on Si₃N₄ it stays. On Mo(110) heat breaks up a better-held molecule of the layer in very roughly 10^-3 s (C₄H₇O* → C₃H₇* + CO*, +1.3 eV), though its fragments may rejoin. What that leaves can differ from the calculated gap. On Mo(110) H₂ removes a better-held molecule of the layer in very roughly 10^-1 s (C₄H₇O* + H₂ → C₄H₈O + H* (one of its paths), +1.0 eV), which may only thin it, as it's crowded. What that leaves can differ from the calculated gap. On Mo(110) the layer is of what a lone molecule went on to become (nPrCOOH → C₄H₇O* + O* + ½ H₂) after scission of its O–H bond, which might not happen in a crowd.", "without the inhibitor": "By r²SCAN+rVV10, on Mo(110) the precursor binds by 6.8 eV and stays, and is assumed to be taken up at every collision, which is an upper limit, as any barrier on its way in is left out. On Si₃N₄ the precursor is taken up by reacting (N–H* + MoCl₅ → N–MoCl₄* + HCl), at about 10^4 s⁻¹. On Si₃N₄ that uptake is an empty site's, but most sites hold the whole molecule, and so react at about 10^2 s⁻¹. Its calculated uptake is within tenfold on the two by all 3 methods. It's over 1 s⁻¹ on both by all 3 methods."}}, "run_times": {"about": "Measured hours of all the calculations that this pair draws on, most of which other records share. A card is a GPU.", "programs": ["dft", "dft", "PET-MAD-S 1.6.0", "simple-dftd3 1.7"], "r²SCAN+rVV10": {"core_hours": 2092.26}, "rev-vdW-DF2": {"core_hours": 192.66}, "optB88-vdW": {"core_hours": 189.15}, "HSE06-D3(BJ)": {"core_hours": 59.46, "card_hours": 0.13}, "ωB97M-V": {"core_hours": 67.33, "card_hours": 0.1}, "searches, and other runs": {"core_hours": 629.49, "card_hours": 0.24}}}